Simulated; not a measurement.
{"formula": "SrSiO3", "space_group": "C2/c", "property": "a calculation that gave no result", "of": {"calculation": "a search for hops corrected by DFT", "settings": {"ion": "Sr", "by": "interstitial", "directions": 1}}, "method": {"name": "a search for hops corrected by DFT, for the crystal as relaxed in r²SCAN", "program": "UPET 0.3.1, and the DFT code"}, "notes": ["The remaining notes are on the crystal's structure and ground state.", "The gap in r²SCAN is typically 20 to 30% too narrow, by our tests."], "structure": {"cell": {"a": 12.346, "b": 7.152, "c": 10.892, "beta": 111.61}, "sites": [["Sr", "4c", 0.25, 0.25, 0], ["Sr", "8f", 0.0869, 0.2404, 0.4991], ["Si", "4e", 0, 0.8316, 0.25], ["Si", "8f", 0.1239, 0.4579, 0.2463], ["O", "4e", 0, 0.3686, 0.25], ["O", "8f", 0.0472, 0.0654, 0.8892], ["O", "8f", 0.1067, 0.3105, 0.7482], ["O", "8f", 0.127, 0.4079, 0.105], ["O", "8f", 0.2224, 0.4059, 0.3846]], "relaxed_in": "r²SCAN", "starting_structure": "a measured one from the Crystallography Open Database"}, "ground_state": {"method": "r²SCAN", "program": "dft", "energy_above_hull_meV_per_atom": 0, "magnetic_order": "none"}, "notes_on_the_results": {"notes": ["No barrier is given for interstitial Sr, since one candidate hop's saddle wasn't reached or wasn't sought, and the learned potential's rough energy halfway along it leaves open that this hop gives a lower path. The search ran in the learned potential PET-MAD, in a supercell of 90 atoms that repeats every 10.9 Å, with the crystal's lattice held. The interstitial is made by adding Sr²⁺, against a uniform background charge. As the potential relaxes it, without DFT, the interstitial is at (0.17, 0.08, 0.25), with 9 O at 2.57 to 2.91 Å and 3 Si at 2.83 Å. Energies are counted from the interstitial's lowest form, and the potential's values, with the same correction for the cell's size, are in brackets. Those values, all of the potential's other figures below and the lengths of the hops come from structures that the potential relaxed and DFT didn't. The hops calculated in r²SCAN are one in which 2 atoms move together, by 3.43 and 3.43 Å, with its saddle at 1.57 eV (1.50); one in which 2 atoms move together, by 3.51 and 3.51 Å, at 1.80 eV (1.73). The potential's own energies, on structures that it relaxed and DFT didn't, give 1.73 eV. Taken as they stand, DFT's give a path along ⟨011⟩ at 1.80 eV, which includes −0.28 eV for the cell's size, from structures that the potential relaxed and DFT didn't. That figure fails a check, so it may be far off, and doesn't count as a value. In the supercell the potential has 2.01 eV for the saddle that limits its own easiest path, and on the same structures, with no atom moved, a second potential, PET-OMat, has 1.87 eV."]}, "run_times": {"this_calculation": ["The learned potential PET-MAD, relaxations and nudged elastic bands for an interstitial's hops, then single points of the smaller cell in PET-OMat (91 atoms, at least 17 paths, minima and saddles relaxed again with 271 atoms): 2.1 h on 16 vCPUs (AMD EPYC).", "The learned potential PET-MAD, finite-difference Hessian to precondition DFT's steps, 3 runs (91 atoms): 85 to 89 s each on 4 vCPUs (Intel Xeon), summing to 4.4 min.", "r²SCAN single point, 6 runs (91 atoms, 1 k-point, charged cell): 21 to 28 s each on 4 vCPUs (AMD EPYC), summing to 2.5 min.", "Together these used 34 vCPU-hours."]}}